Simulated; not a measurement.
{"material": "amorphous B₀.₅Ga₀.₅O₁.₀₉N₀.₂₇ on 4H-SiC", "family": "amorphous insulators on GaN and silicon carbide", "design": {"channel": "4H-SiC", "host": "Ga", "guest": "B", "share": 0.5, "nitrogen": 0.2}, "what": "one cell of amorphous B₀.₅Ga₀.₅O₁.₀₉N₀.₂₇", "formula": "Ga28B28N16O60", "method": "Quenched from the melt with the learned potential PET-MAD, which also gave the vibrations, and relaxed with its cell in r²SCAN (our DFT code). The gap with vibrations is from one snapshot, so its difference from the gap at rest is noisy. A gap is at Γ. It passes over one filled level for every 20 anions, and up to as many empty ones that are spread over fewer than ten atoms. The optical permittivity is from r²SCAN in VASP.", "check_against_measurements": {"summary": "Barriers for holes were compared with 18 photoemission values from three groups, mostly of simple oxides on GaN. A change of insulator within one group's values was 0.63 eV off, against 1.03 eV for predicting no change, but among the metal oxides alone it was hardly better than predicting no change. Barriers for electrons failed the same check (1.6 eV off, no better than no change), and oxynitrides, the interface's own dipole and the other properties are unchecked.", "properties": {"barrier for holes": {"bar": "missed, with an error in a change of 0.63 eV, where 0.5 was allowed and predicting no change gives 1.03", "least_change_taken_as_resolved": "0.65 eV"}}, "failed": {"barrier for electrons": "an error in a change of 1.63 eV, against a bar of 0.50 and 1.60 for predicting no change"}}, "known_limit": "Against 12 measured cases on GaN and SiC, ten of this method's conduction edges were within about 0.8 eV, as often high as low. MgO's was about 3 eV too low, and that of an oxide of Al and Ti 1.5 eV too high. So a change in the barrier for electrons between insulators was no better than predicting none.", "caveats": ["By our own rule, a cell is partly crystallised if its cations' strongest Bragg peak is over half a perfect crystal's. Glassy ones have 0.15 to 0.4 of it, and some lie between.", "The hybrid's gaps of these glasses can miss those of real films by about 2 eV either way. Silica's is 9.9 eV against a measured 8.9 (Afanas'ev and Stesmans, 2000), and MgO's barriers on GaN are 2.3 eV for holes and 0.1 for electrons, against a measured 1.2 and 2.8 (Supardan and colleagues, 2019)."], "quench_ps": 15.0, "partly_crystallised": false, "density_g_cm3": 3.488, "optical_permittivity_zz": 2.895, "gap_ev": {"r2scan": 3.119, "hse06": 4.176, "dielectric_dependent_pbe0": 5.819, "dielectric_dependent_pbe0_with_vibrations": 5.595}, "cations": {"B": {"anions_around": 3.071, "median_bond_angstrom": 1.391}, "Ga": {"anions_around": 4.143, "median_bond_angstrom": 1.899}}, "largest_force_left_ev_angstrom": 0.045, "structure_from_learned_potential": {"lattice_angstrom": [[11.798, 0.0, 0.0], [0.0, 11.798, 0.0], [0.0, 0.0, 11.798]], "sites_fractional": [["Ga", 0.5362, 0.575, 0.3359], ["B", 0.5214, 0.9516, 0.4255], ["N", 0.774, 0.2524, 0.1991], ["O", 0.3799, 0.7912, 0.6431], ["O", 0.5784, 0.8736, 0.4899], ["O", 0.4528, 0.163, 0.8291], ["Ga", 0.9668, 0.3345, 0.6528], ["Ga", 0.4134, 0.57, 0.862], ["B", 0.2475, 0.4205, 0.9258], ["O", 0.0064, 0.4041, 0.9239], ["O", 0.879, 0.681, 0.4733], ["B", 0.9315, 0.0399, 0.4507], ["N", 0.6939, 0.0142, 0.9505], ["Ga", 0.8503, 0.1328, 0.2766], ["O", 0.879, 0.2334, 0.022], ["O", 0.1983, 0.1225, 0.7894], ["B", 0.1084, 0.6703, 0.0766], ["O", 0.7773, 0.5226, 0.5191], ["B", 0.0162, 0.6173, 0.2522], ["N", 0.338, 0.1617, 0.0751], ["O", 0.173, 0.2584, 0.6386], ["O", 0.7694, 0.6614, 0.1456], ["O", 0.8065, 0.0361, 0.4014], ["B", 0.5469, 0.0068, 0.223], ["O", 0.6722, 0.1014, 0.5446], ["O", 0.3797, 0.0544, 0.6719], ["N", 0.8873, 0.0943, 0.5607], ["Ga", 0.7973, 0.5239, 0.2024], ["Ga", 0.38, 0.9115, 0.7342], ["O", 0.6816, 0.7061, 0.5237], ["O", 0.0328, 0.9697, 0.9278], ["Ga", 0.1302, 0.1102, 0.3411], ["B", 0.3308, 0.4575, 0.3044], ["N", 0.7384, 0.4222, 0.8549], ["N", 0.0154, 0.2156, 0.7644], ["B", 0.6084, 0.7676, 0.4544], ["Ga", 0.5678, 0.0863, 0.8838], ["B", 0.7288, 0.3778, 0.7465], ["Ga", 0.4797, 0.3715, 0.7482], ["Ga", 0.0123, 0.2408, 0.9371], ["O", 0.1724, 0.027, 0.2249], ["O", 0.4884, 0.9101, 0.8472], ["Ga", 0.1547, 0.8816, 0.9462], ["B", 0.1336, 0.2027, 0.7334], ["O", 0.1388, 0.1935, 0.012], ["Ga", 0.2936, 0.022, 0.1346], ["B", 0.3986, 0.1541, 0.7261], ["B", 0.3089, 0.2543, 0.3563], ["N", 0.8725, 0.8267, 0.2472], ["Ga", 0.8625, 0.4769, 0.9365], ["O", 0.2703, 0.8911, 0.0425], ["Ga", 0.6464, 0.42, 0.5195], ["O", 0.5667, 0.7236, 0.3573], ["O", 0.2802, 0.3413, 0.0023], ["B", 0.3024, 0.7553, 0.5655], ["O", 0.5986, 0.8926, 0.1565], ["O", 0.4993, 0.4316, 0.8963], ["O", 0.4094, 0.9727, 0.4534], ["O", 0.8126, 0.318, 0.6814], ["O", 0.5752, 0.1037, 0.1612], ["O", 0.9801, 0.1317, 0.3695], ["Ga", 0.9442, 0.0774, 0.7023], ["N", 0.8667, 0.0023, 0.8172], ["B", 0.9642, 0.718, 0.9188], ["Ga", 0.1852, 0.6388, 0.4136], ["Ga", 0.1439, 0.3999, 0.4587], ["B", 0.9413, 0.9242, 0.874], ["B", 0.8215, 0.7577, 0.1628], ["N", 0.6235, 0.3548, 0.6767], ["O", 0.8192, 0.8409, 0.0708], ["Ga", 0.7247, 0.1199, 0.0801], ["B", 0.248, 0.2306, 0.0267], ["O", 0.5547, 0.3539, 0.1377], ["O", 0.422, 0.5169, 0.7112], ["O", 0.2218, 0.4845, 0.3389], ["O", 0.9326, 0.5376, 0.2948], ["N", 0.378, 0.2669, 0.6805], ["O", 0.9259, 0.8099, 0.8594], ["Ga", 0.9623, 0.8016, 0.375], ["O", 0.4039, 0.5369, 0.2695], ["O", 0.6568, 0.3048, 0.4192], ["O", 0.0241, 0.6144, 0.1345], ["Ga", 0.6878, 0.2081, 0.6491], ["B", 0.778, 0.078, 0.5097], ["B", 0.8283, 0.3068, 0.1012], ["Ga", 0.6315, 0.3813, 0.9755], ["O", 0.2819, 0.5279, 0.9317], ["O", 0.6948, 0.1155, 0.7791], ["O", 0.986, 0.3642, 0.4989], ["O", 0.0884, 0.9959, 0.6794], ["Ga", 0.9405, 0.5254, 0.462], ["O", 0.4294, 0.9538, 0.2004], ["O", 0.0727, 0.7365, 0.9776], ["B", 0.2814, 0.3075, 0.6253], ["O", 0.0174, 0.461, 0.73], ["Ga", 0.3367, 0.7366, 0.0396], ["N", 0.8366, 0.0326, 0.1582], ["O", 0.2155, 0.6703, 0.1058], ["Ga", 0.677, 0.8699, 0.0137], ["O", 0.9118, 0.6211, 0.9211], ["O", 0.5739, 0.0024, 0.3363], ["O", 0.6058, 0.7666, 0.9309], ["O", 0.1796, 0.3903, 0.8321], ["Ga", 0.3859, 0.5351, 0.5614], ["N", 0.4055, 0.7233, 0.8963], ["B", 0.5029, 0.7982, 0.8904], ["O", 0.2286, 0.9226, 0.8061], ["Ga", 0.126, 0.9338, 0.5328], ["B", 0.8512, 0.9185, 0.1692], ["N", 0.9971, 0.9346, 0.4498], ["O", 0.2212, 0.0466, 0.4637], ["B", 0.7597, 0.0406, 0.8463], ["Ga", 0.4821, 0.2216, 0.0957], ["O", 0.3672, 0.1549, 0.3763], ["N", 0.8042, 0.4242, 0.0782], ["O", 0.3676, 0.3443, 0.3161], ["O", 0.1972, 0.8042, 0.5492], ["O", 0.0899, 0.5453, 0.502], ["O", 0.192, 0.2583, 0.3745], ["O", 0.2802, 0.3991, 0.552], ["O", 0.6682, 0.4962, 0.2879], ["B", 0.7741, 0.6424, 0.5059], ["B", 0.0688, 0.4266, 0.8249], ["O", 0.4477, 0.7523, 0.1448], ["B", 0.4872, 0.8529, 0.1665], ["B", 0.3352, 0.0573, 0.4339], ["N", 0.0726, 0.6979, 0.3216], ["O", 0.611, 0.2183, 0.9829], ["B", 0.172, 0.0139, 0.7596], ["N", 0.3191, 0.6571, 0.4952], ["Ga", 0.65, 0.3359, 0.2681], ["O", 0.5208, 0.5057, 0.4827]]}, "structure_after_r2scan": {"lattice_angstrom": [[11.742, -0.11, 0.163], [-0.11, 11.808, 0.007], [0.163, 0.007, 11.811]], "sites_fractional": [["Ga", 0.542, 0.5743, 0.3355], ["B", 0.5202, 0.9524, 0.4237], ["N", 0.7719, 0.248, 0.2002], ["O", 0.3767, 0.79, 0.6451], ["O", 0.5752, 0.8735, 0.4861], ["O", 0.4632, 0.1637, 0.8097], ["Ga", 0.9701, 0.3334, 0.6559], ["Ga", 0.4089, 0.5721, 0.8564], ["B", 0.2473, 0.4173, 0.9265], ["O", 0.0078, 0.3996, 0.9198], ["O", 0.8817, 0.685, 0.4761], ["B", 0.9297, 0.0403, 0.4537], ["N", 0.6926, 0.018, 0.9536], ["Ga", 0.8459, 0.1303, 0.2815], ["O", 0.8716, 0.2283, 0.0188], ["O", 0.1967, 0.1226, 0.7912], ["B", 0.1075, 0.6703, 0.0752], ["O", 0.7759, 0.5265, 0.5208], ["B", 0.0198, 0.6201, 0.2555], ["N", 0.3331, 0.1625, 0.0782], ["O", 0.1711, 0.2529, 0.6349], ["O", 0.7737, 0.659, 0.1475], ["O", 0.8046, 0.0331, 0.4082], ["B", 0.5448, 0.009, 0.2222], ["O", 0.6697, 0.1051, 0.55], ["O", 0.3723, 0.051, 0.6676], ["N", 0.8851, 0.0928, 0.5652], ["Ga", 0.8077, 0.524, 0.2054], ["Ga", 0.3789, 0.9111, 0.7348], ["O", 0.6815, 0.7101, 0.5216], ["O", 0.0302, 0.9685, 0.9326], ["Ga", 0.1276, 0.1076, 0.3442], ["B", 0.3345, 0.4577, 0.302], ["N", 0.7353, 0.4218, 0.8635], ["N", 0.0145, 0.2131, 0.766], ["B", 0.6101, 0.7689, 0.4511], ["Ga", 0.5684, 0.0888, 0.8817], ["B", 0.7277, 0.3813, 0.7525], ["Ga", 0.4745, 0.3697, 0.7432], ["Ga", 0.0105, 0.2367, 0.937], ["O", 0.1687, 0.0214, 0.2294], ["O", 0.4885, 0.9142, 0.8455], ["Ga", 0.1527, 0.8828, 0.9483], ["B", 0.1333, 0.2006, 0.7339], ["O", 0.1344, 0.193, 0.0151], ["Ga", 0.2903, 0.0207, 0.1367], ["B", 0.3988, 0.1525, 0.7151], ["B", 0.3085, 0.2538, 0.3521], ["N", 0.8758, 0.8261, 0.2465], ["Ga", 0.8649, 0.4723, 0.9409], ["O", 0.2699, 0.8931, 0.0407], ["Ga", 0.6447, 0.42, 0.5209], ["O", 0.5739, 0.7232, 0.3533], ["O", 0.2781, 0.3421, 0.0064], ["B", 0.3013, 0.7555, 0.5662], ["O", 0.5952, 0.8959, 0.1554], ["O", 0.4893, 0.432, 0.8904], ["O", 0.408, 0.9747, 0.4529], ["O", 0.815, 0.3241, 0.6888], ["O", 0.5731, 0.1062, 0.1599], ["O", 0.9769, 0.133, 0.3712], ["Ga", 0.9446, 0.0743, 0.704], ["N", 0.867, 0.9972, 0.8204], ["B", 0.9662, 0.7152, 0.9173], ["Ga", 0.1881, 0.6412, 0.412], ["Ga", 0.1432, 0.401, 0.4577], ["B", 0.9413, 0.9212, 0.8766], ["B", 0.8233, 0.7572, 0.1635], ["N", 0.6252, 0.3574, 0.6801], ["O", 0.817, 0.8418, 0.0729], ["Ga", 0.7306, 0.1184, 0.082], ["B", 0.2442, 0.2309, 0.0305], ["O", 0.5583, 0.3551, 0.1335], ["O", 0.4192, 0.516, 0.7077], ["O", 0.2251, 0.485, 0.338], ["O", 0.9368, 0.5398, 0.3019], ["N", 0.3765, 0.2645, 0.6707], ["O", 0.9286, 0.8067, 0.8589], ["Ga", 0.9656, 0.8043, 0.3738], ["O", 0.4106, 0.5373, 0.2685], ["O", 0.6548, 0.3064, 0.4195], ["O", 0.0225, 0.6168, 0.1378], ["Ga", 0.692, 0.2112, 0.6546], ["B", 0.7755, 0.0774, 0.5159], ["B", 0.8326, 0.3051, 0.1044], ["Ga", 0.614, 0.3792, 0.9696], ["O", 0.2761, 0.5273, 0.9287], ["O", 0.7032, 0.1175, 0.7818], ["O", 0.9853, 0.3641, 0.5015], ["O", 0.0891, 0.9953, 0.6809], ["Ga", 0.9404, 0.5277, 0.4669], ["O", 0.4259, 0.9553, 0.2025], ["O", 0.0729, 0.7357, 0.9772], ["B", 0.2794, 0.3048, 0.6196], ["O", 0.0309, 0.4582, 0.7271], ["Ga", 0.336, 0.7398, 0.0361], ["N", 0.8354, 0.0309, 0.1633], ["O", 0.2148, 0.6687, 0.1017], ["Ga", 0.6771, 0.8725, 0.0148], ["O", 0.9157, 0.6164, 0.9175], ["O", 0.5742, 0.0043, 0.3339], ["O", 0.6066, 0.7727, 0.9277], ["O", 0.1851, 0.3808, 0.832], ["Ga", 0.3835, 0.5359, 0.5596], ["N", 0.4067, 0.7251, 0.8925], ["B", 0.5043, 0.8023, 0.8873], ["O", 0.2262, 0.9227, 0.8069], ["Ga", 0.1262, 0.9329, 0.5347], ["B", 0.8512, 0.9174, 0.1709], ["N", 0.9987, 0.9376, 0.4508], ["O", 0.2207, 0.0479, 0.4641], ["B", 0.7621, 0.0408, 0.8495], ["Ga", 0.4797, 0.2207, 0.0964], ["O", 0.3678, 0.1556, 0.3715], ["N", 0.8296, 0.4227, 0.0888], ["O", 0.3689, 0.3441, 0.3098], ["O", 0.1968, 0.8042, 0.5487], ["O", 0.0905, 0.5467, 0.5015], ["O", 0.1915, 0.2571, 0.3731], ["O", 0.2777, 0.3989, 0.5496], ["O", 0.6729, 0.4949, 0.2875], ["B", 0.7745, 0.6465, 0.5064], ["B", 0.0759, 0.4217, 0.8227], ["O", 0.4429, 0.7552, 0.1428], ["B", 0.483, 0.8555, 0.1663], ["B", 0.335, 0.0588, 0.4319], ["N", 0.0782, 0.7017, 0.3211], ["O", 0.5958, 0.2192, 0.9761], ["B", 0.1721, 0.0141, 0.7603], ["N", 0.3193, 0.6584, 0.4953], ["Ga", 0.6515, 0.3364, 0.2675], ["O", 0.5213, 0.5057, 0.4823]]}, "run_times": ["r²SCAN and HSE06 on the channel's crystal in our DFT code (8 atoms): 8 s on 16 vCPUs (Intel Xeon).", "melt, quench and vibrations of the glass with PET-MAD, 6 runs (132 atoms): 2,709 to 4,520 s each on 4 vCPUs (AMD EPYC).", "r²SCAN relaxation of the glass in our DFT code, 6 runs (132 atoms): 322 to 1,411 s each on 16 vCPUs (Intel Xeon).", "levels of the glass in our DFT code, once with HSE06 and twice with dielectric-dependent PBE0, 6 runs (132 atoms): 458 to 920 s each on 16 vCPUs (Intel Xeon).", "melt and quench of the insulator on the channel with PET-MAD, 10 runs (302 atoms): 1,261 to 3,010 s each on 16 vCPUs (AMD EPYC, Intel Xeon).", "r²SCAN relaxation of the stack in our DFT code, 10 runs (398 atoms): 265 to 809 s each on 16 vCPUs (Intel Xeon)."]}